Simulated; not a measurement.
{"formula": "ZrGaAl", "space_group": "P-6m2", "property": "optical response and colour of a metal", "method": {"name": "r²SCAN", "program": "dft", "known_error": "In our tests on 21 metals, its reflectance near 633 nm missed the measured one by 4 percentage points in the median, but by 19 to 28 in copper, TiN and AuAl₂, and in an earlier test by 38 in VN."}, "notes": ["The spectrum is that of independent particles, without local fields or spin–orbit coupling. The free electrons' damping isn't calculated, but taken as 0.1 eV. The transitions between bands are smeared by 0.1 eV, and their lifetimes, which would smooth peaks and dips, are left out.", "A reflectance is a flat surface's at normal incidence, and the colour is that of its mirror reflection in daylight. They and ε are means over polarisations. The film is free-standing and has that mean ε, and the sunlight is AM1.5G. The sphere is far smaller than the wavelength, and a value for a range is a mean over photon energy. The dip is the lowest clear local minimum from 390 to 750 nm, and its place is only rough.", "The lowest plasmon is taken as the first energy at which ε₁ rises through zero with an ε₂ under 2, or under 5 if that zero is sharp. The strongest peak of energy loss can lie far higher. Over 8 eV ε₁ often grazes zero, so the plasmon can be many eV wide, and another zero could have counted. Its energy hasn't been tested against measurement."], "caution": "The crystal's structure or ground state is in some doubt; see the notes after the results.", "structure": {"cell": {"a": 4.161, "c": 3.584}, "sites": [["Zr", "1a", 0, 0, 0], ["Ga", "1d", "1/3", "2/3", 0.5], ["Al", "1f", "2/3", "1/3", 0.5]], "relaxed_in": "r²SCAN", "starting_structure": "a calculated one from the Alexandria database"}, "values": {"unscreened_plasma_energy_of_free_electrons_eV": 3.23, "least_unscreened_plasma_energy_over_polarisations_eV": 2.96, "polarisation_of_plasmon_and_onset": "along c", "lowest_plasmon_eV": 16.09, "interband_onset_eV": null, "reflectance_percent": {"450 nm": 46, "550 nm": 49, "633 nm": 48, "650 nm": 48}, "permittivity_at_633_nm": {"ε1": 7.4, "ε2": 20}, "dip_in_reflectance": {"wavelength_nm": 430, "reflectance_percent": 46}, "interband_ε2": {"0.5 eV": 53, "0.75 eV": 42, "1 eV": 31, "1.25 eV": 23, "1.5 eV": 20, "2 eV": 20, "3 eV": 17, "5 eV": 14}, "colour_CIELAB": {"L*": 75, "a*": -1, "b*": 2, "C*": 3}, "sunlight_absorbed_by_an_opaque_piece_percent": 48, "daylight_through_a_10_nm_film_percent": 23, "width_of_hyperbolic_range_eV": 0.0, "absorption_of_a_small_sphere_in_water_um2_per_um3": {"400 to 700 nm": 11, "700 to 1350 nm": 5.5}, "mean_interband_ε2_from_800_to_2500_nm": 32}, "ground_state": {"method": "r²SCAN", "program": "dft", "energy_above_hull_meV_per_atom": 104, "magnetic_order": "none"}, "notes_on_the_results": {"notes": ["The free electrons' plasma energy is 3.23 eV (3.0 across c and 3.7 along c). The plasmon is given for light polarised along c, where the crystal conducts best. That polarisation's ε₁ first rises through zero at 0.93 eV, but with an ε₂ of 31 that is too damped to count as a plasmon. The lowest zero that is sharp, or has little loss, is the plasmon at 16.09 eV.", "Up to 8 eV, the mean ε₂ of the transitions between bands has local peaks of 55 at 0.5 eV, 21 at 4.3 eV and 8.4 at 6.5 eV. For light polarised along c, the ε₂ of the transitions between bands is already over 1 at 0.3 eV, the lowest energy that is looked at, so no onset is given. A clear window, in which it stays under 1 just above the plasmon, is looked for only where the plasmon lies under 5 eV.", "At 633 nm, by axis, ε is 8.1 + 16i across c and 5.9 + 27i along c. Depending on the polarisation, it reflects 45% across c and 55% along c, a contrast of 11 points by the unrounded values.", "The absorption of a small sphere of it in water has no strong, clear peak between 0.5 and 5 eV, but rises to 38 μm² per μm³ by 5 eV. The sphere's plasmon needs ε₁ near −3.5 and a small ε₂.", "From 3.12 eV to 4.29 eV, ε₁ is negative for one polarisation and positive for another, and that is the widest of several such stretches. But to count as hyperbolic it has to be larger in size than ε₂ in both, and no such range is 0.05 eV wide. Within that stretch it comes nearest at 3.52 eV, where ε is 6.6 + 16i across c and −4.6 + 14i along c.", "The remaining notes are on the crystal's structure and ground state.", "The crystal lies 104 meV per atom above another structure of this formula, one built by analogy with a form of ScGaAl, in space group Pnma."]}, "run_times": {"this_property": ["r²SCAN single point with independent-particle optics (3 atoms, 1,452 k-points, 37 bands, k·p interpolation between the k-points): 26 s on 4 vCPUs (Intel Xeon)."]}}